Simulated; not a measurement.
{"formula": "CaTiGeO5", "space_group": "C2/c", "property": "large polarons", "method": {"name": "r²SCAN, by Fröhlich's model and Feynman's solution of it, from the band masses, the Born charges and the vibrations at Γ", "program": "dft", "known_error": "In our tests on six simple semiconductors and halides, the electrons' coupling lay within 20% of the value that follows from measurements in five (listed by Devreese, arXiv:cond-mat/0004497) and was half of it in CuCl (whose measured phonon we took from memory), and holes, edges of d or f bands and compounds of Pb, Bi or Po weren't tested."}, "notes": ["Masses are in electron masses, at the polar phonons' energy from each band edge, and α is the Fröhlich coupling. The model leaves out short-range forces, which can trap a carrier whatever its α.", "Here k is in the reciprocal vectors of the cell that is given.", "The remaining notes are on the crystal's structure and ground state.", "In a wide-gap oxide of Ti, V, Nb, Ta, Mo or W, the gap in r²SCAN is typically 0 to 15% below the measured edge of absorption, by our tests."], "caution": "Some of these results are doubtful; see the notes after them.", "values": {"electron_frohlich_coupling": null, "electron_polaron_binding_meV": null, "electron_polaron_mass_m_e": null, "hole_frohlich_coupling": null, "hole_polaron_binding_meV": null, "hole_polaron_mass_m_e": null, "mean_longitudinal_polar_phonon_meV": null}, "structure": {"cell": {"a": 6.67, "b": 8.881, "c": 7.133, "beta": 113.68}, "sites": [["Ca", "4e", 0, 0.3256, 0.25], ["Ti", "4a", 0, 0, 0], ["Ge", "4e", 0, 0.6815, 0.25], ["O", "4e", 0, 0.0669, 0.25], ["O", "8f", 0.1055, 0.2088, 0.6065], ["O", "8f", 0.1902, 0.4424, 0.921]], "relaxed_in": "r²SCAN", "starting_structure": "a calculated one from the Materials Project"}, "ground_state": {"method": "r²SCAN", "program": "dft", "energy_above_hull_meV_per_atom": 0, "magnetic_order": "none"}, "notes_on_the_results": {"notes": ["A vibration at Γ is imaginary, at 90i cm⁻¹, so the crystal would distort. That vibration's kinetic energy is 77% Ti and 16% O.", "ε∞ is 4.32. What follows is for the undistorted crystal, and leaves out any vibration that stays imaginary with the long wave's own field. By the others, 1/ε∞ − 1/ε₀, as a mean over directions, is 0.253, which is over 1/ε∞, as it can be only in an unstable crystal. The longitudinal polar modes that screen most lie between 7 and 106 meV. One mean stands for them only roughly. Of all this, only ε∞ counts as a value.", "Electrons, at Γ: the conductivity mass is 1.1, and α uses ⟨√m⟩² = 1.2. Summed over the polar modes, α is 5.83, and with a mean phonon of 43 meV the length √(ħ/2mω) is 8.6 Å. The polaron is bound by 277 meV, and its mass is 8.4. The polaron's binding and mass are unsure, since so strongly coupled a carrier may well trap itself and hop, which a large polaron's model doesn't describe. None of these numbers for the electrons counts as a value, since the crystal would distort.", "Holes, at a point near k = (0.34, 0, −0.31): the conductivity mass is 2.6, and α uses ⟨√m⟩² = 3.1. Summed over the polar modes, α is 10.07, and with a mean phonon of 40 meV the length √(ħ/2mω) is 5.5 Å. The polaron is bound by 547 meV, and its mass is 390. By direction and band, the masses run from about 1.3 to 8.7 or more, so one mass stands for them only roughly. The polaron's binding and mass are unsure, since so strongly coupled a carrier may well trap itself and hop, which a large polaron's model doesn't describe. None of these numbers for the holes counts as a value, since the crystal would distort."]}, "run_times": {"this_property": ["r²SCAN DFPT Γ-point phonons, permittivity and Born charges with their ground state (16 atoms, 48 k-points, 48-point k-mesh for the density and further k-points of its own for the field's response): 43 s on 16 vCPUs (AMD EPYC).", "r²SCAN single point with band energies, 2 runs (16 atoms, 48 k-points): 9 s (bands at 105 k-points) and 13 s (bands at 197 k-points) on 16 vCPUs (AMD EPYC).", "r²SCAN single point with band energies, 2 runs (16 atoms, 48 k-points): 5 s (bands at 1 k-point) and 7 s (bands at 10 k-points) on 4 vCPUs (AMD EPYC).", "Together these used 18 vCPU-minutes."]}}